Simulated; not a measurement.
{"formula": "Na2Ga2GeSe6", "space_group": "Fdd2", "property": "surface energy and band edges", "of": {"face": "(1 1 1)", "terminations": ["Ga, with Na at 0.34 Å beneath it as cut", "Na, with Se at 0.47 Å beneath it as cut"]}, "method": {"name": "r²SCAN+rVV10 on a slab", "program": "dft"}, "notes": ["The cut breaks 6.4 Na–Se (2.91 to 3.48 Å), 1.1 Ga–Se (2.41 Å) and 1.1 Ge–Se (2.35 Å) bonds per nm², for the two new faces together.", "The slab's two sides differ, so its energy and stress are their means, and any pair of numbers is in the order of the terminations.", "The slab is bare and stoichiometric. A learned potential (PET-OMat) chose its cut.", "The remaining notes are on the crystal's structure and ground state.", "The gap in r²SCAN+rVV10 is typically 20 to 30% too narrow, by our tests."], "caution": "Some of these results are doubtful; see the notes after them.", "structure": {"cell": {"a": 13.199, "b": 23.62, "c": 7.531}, "sites": [["Na", "16b", 0.084, 0.2042, 0], ["Ga", "16b", 0.1112, 0.1164, 0.538], ["Ge", "8a", 0, 0, 0.2481], ["Se", "16b", 0.0459, 0.4223, 0.5705], ["Se", "16b", 0.0621, 0.3594, 0.0773], ["Se", "16b", 0.1078, 0.2716, 0.6759]], "relaxed_in": "r²SCAN+rVV10", "starting_structure": "a calculated one from the Materials Cloud three-dimensional crystals database, as copied in the data set Massive Atomic Diversity", "slab": {"atoms": 66, "thickness_A": 18.9, "surface_cell": {"a": 7.6, "b": 12.4, "gamma": 81.3}}}, "values": {"mean_surface_energy_J_per_m2": null, "ionisation_energy_eV": null, "electron_affinity_eV": null}, "ground_state": {"method": "r²SCAN+rVV10", "program": "dft", "energy_above_hull_meV_per_atom": 0, "magnetic_order": "none"}, "notes_on_the_results": {"notes": ["As cut, the slab has an electric field inside, from a polar cut or from charge that passes between its sides, and it wasn't relaxed. Another termination of this face needn't have one. Such a field tilts a slab's levels, and makes its energy depend on its thickness. So its figures are unreliable, and none is given as a value."], "on_the_method": {"known_error": "None applies, since it gives no value."}}, "run_times": {"this_property": ["The learned potential PET-OMat, first guess at the structure, which DFT may not use (22 atoms): 8 s on 4 vCPUs (AMD EPYC).", "The learned potential PET-OMat, screening and relaxations of candidate slabs, 6 runs: from 69 s (at most 128 atoms, 1 face) to 7.4 min (at most 128 atoms, 13 faces) on 16 vCPUs, summing to 17 min.", "r²SCAN+rVV10 single point, 37 runs: from 20 s (22 atoms, 24 k-points) to 17 min (132 atoms, 20 k-points, cell with vacuum) on 16 vCPUs, summing to 2.4 h.", "r²SCAN+rVV10 single point, 4 runs (22 atoms): from 45 s (24 k-points) to 91 s (30 k-points) on 4 vCPUs (Intel Xeon), summing to 4.4 min.", "r²SCAN+rVV10 relaxation in a fixed cell, 8 runs (6 k-points, cell with vacuum): from 81 s (44 atoms, 8 steps) to 5.4 min (88 atoms, 8 steps) on 16 vCPUs (Intel Xeon), summing to 25 min.", "r²SCAN+rVV10 single point with band energies, 3 runs (6 k-points, bands at 17 k-points, cell with vacuum): from 2.9 min (66 atoms) to 7.9 min (88 atoms) on 16 vCPUs (Intel Xeon), summing to 16 min.", "r²SCAN+rVV10 single point with band energies, 2 runs (22 atoms, bands at 1 k-point): 35 s (12 k-points) and 38 s (15 k-points) on 4 vCPUs (Intel Xeon).", "HSE06 single point with band energies (22 atoms, 15 k-points, bands at 1 k-point): 60 s on 16 vCPUs (Intel Xeon).", "HSE06 single point (44 atoms, 2 k-points, cell with vacuum): 97 s on 16 vCPUs (Intel Xeon).", "Together these used 55 vCPU-hours.", "These runs were for 10 cuts of its faces together."]}}